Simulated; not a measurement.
{"property": "adsorption energy", "adsorbate": "SOCl2", "adsorbate_name": "thionyl chloride", "adsorbate_formula": "Cl2OS", "surface": "bare monoclinic ZrO₂(-111)", "series": ["Adsorption of chlorinating gases on bare monoclinic ZrO₂(-111), changing the gas", "Adsorption of compounds of S on bare monoclinic ZrO₂(-111), changing the ligands", "Adsorption of SOCl2 on bare oxides, changing the oxide"], "definition": "The energy of the slab with one adsorbate, less those of the relaxed clean slab and the free adsorbate, so that a negative one means binding. It has no zero-point, thermal or spin–orbit term.", "method": "Plane-wave PAW DFT, with a dipole correction and Gaussian smearing of 0.01 eV, extrapolated to none. r²SCAN+rVV10 relaxed the slabs at a cutoff of 570 eV with the Γ point. rev-vdW-DF2, RPBE-D3, HSE06-D3 and ωB97M-V are self-consistent single points on those structures, at 510 eV (570 for ωB97M-V). D3 is the dftd3 library's, with zero damping for RPBE and Becke–Johnson damping for HSE06. The free adsorbate is in a box, at Γ. The DFT code's cutoffs are the middle of a smooth edge, and its single points have its search for lower electronic states. The slab's runs have no spin, and that with the adsorbate was tested for a magnetic state.", "slab": "The slab was cut from the bulk crystal, with 3 trilayers, of which the lowest is held. Its back is bare and relaxed. Its cell has 72 O and 36 Zr, and one adsorbate on one side, which is 0.75 per nm².", "search": "The learned potential PET-MAD with D3 and another learned potential proposed poses from 208 starts and 48 further moves. DFT took a few steps in 13 trials, and went on to relax 5. The search was for the whole molecule, and didn't look for its reactions, whose products may lie much lower. Starts were put in contact, so a barrier may lie between the gas and a structure here.", "known_errors": "Against 25 measured energies of small molecules on bare MgO, TiO₂ and ZnO, r²SCAN+rVV10 passed our check. It missed them by 0.12 eV on average (20% of their mean), always binding too strongly, and changes between like cases by 0.08 eV (23%). The other methods' errors in the energies were 9% in rev-vdW-DF2, 17% in RPBE-D3, 24% in HSE06-D3 and 19% in ωB97M-V. None of those adsorbates had Cl or S, so this case counts as unchecked. In 76 adsorptions of molecules on silicon and, less often, its oxide and nitride, mostly weak ones, the mean differences from our values corrected to CCSD(T) were 8% (0.05 eV) for r²SCAN+rVV10, 10% for rev-vdW-DF2, 12% for ωB97M-V, 15% for RPBE-D3 and 17% for HSE06-D3. In 70 random cases, two searches that were at least as thorough as this one differed by over 0.05 eV in five (by up to 1.2 eV, or about 50%), and in a sixth only one of them found a minimum with the molecule whole. So a lower structure is missed in a few per cent or more. In 25 cases, 1.3 to 2 times the area moved the energy by 0.02 eV on average (1%), and 0.19 at most. In 27 cases on nine crystalline faces, a slab half as thick again moved it by 0.01 eV on average (1%) and 0.08 at most, but on rutile TiO₂(110) the thickness moved it by up to 0.3 eV (12%).", "lower_product_from_another_start": {"about": "So in r²SCAN+rVV10 the whole adsorbate is at best metastable. The barrier to this wasn't calculated and may be high, and other products may lie lower.", "binding": "It is split into ClOS (bonded to the surface's O and Zr) and Cl (bonded to the surface's Zr). Within the adsorbate 1 S–Cl bond opened.", "energy_from_the_same_zero_eV": {"r²SCAN+rVV10": -3.22, "rev-vdW-DF2": -2.72, "RPBE-D3": -2.21, "HSE06-D3": -3.29, "ωB97M-V": -3.4}}, "in_r²SCAN+rVV10": {"geometry": {"about": "A bond here is a distance within 0.4 Å of the sum of two covalent radii, or 0.3 Å with H.", "binding": "Its O is bonded to 1 Zr of the surface; 1 of its Cl is bonded to 1 Zr of the surface; its S is bonded to 1 O of the surface.", "bonds_to_the_surface": {"adsorbate O (which had bonds to 1 S) to surface Zr (which had bonds to 6 O)": {"ang": [2.25], "bond_index_ICOBI": [0.39]}, "adsorbate Cl (which had bonds to 1 S) to surface Zr (which had bonds to 6 O)": {"ang": [2.68], "bond_index_ICOBI": [0.41]}, "adsorbate S (which had bonds to 2 Cl and 1 O) to surface O (which had bonds to 2 Zr)": {"ang": [1.69], "bond_index_ICOBI": [0.69]}}, "height_of_its_lowest_Cl_over_the_outermost_O_ang": 1.26, "its_most_changed_bonds_free_and_adsorbed_ang": {"S–Cl": [[2.093, 2.402], [2.094, 2.285]], "S–O": [[1.437, 1.499]]}, "angles_free_and_adsorbed_deg": {"at its bonded S": [[98.1, 107.7, 107.8], [87.8, 91.1, 106.3]]}, "largest_move_in_the_slab_but_for_H_ang": {"O": 0.29}, "shortest_distance_to_its_periodic_images_ang": 9.17}, "parts_of_the_energy_eV": {"straining_the_slab": 1.33, "straining_the_adsorbate": 1.13, "joining_the_two_in_those_shapes": -3.7}, "rVV10's_term_within_the_whole_eV": -0.37, "bader_charges_e": {"net_on_the_adsorbate's_atoms": -0.24, "at_its_closest_bonds_before_and_after": {"adsorbate O (which had bonds to 1 S)": [-1.23, -1.26], "adsorbate Cl (which had bonds to 1 S)": [-0.27, -0.46], "surface Zr (which had bonds to 6 O)": [2.65, 2.69], "adsorbate S (which had bonds to 2 Cl and 1 O)": [1.76, 1.94]}}, "dipole_of_the_free_adsorbate_debye": 1.26, "shift_of_the_vacuum_level_on_adsorption_eV": 1.22, "vibrations": {"about": "Harmonic and unscaled. The slab is fixed but for atoms bonded to the adsorbate (unless 6.5 or more times as heavy as their partner), so some modes are partly the slab's. The zero-point change is with all of it fixed. The adsorbed list has only modes with over 12% of their kinetic energy on the adsorbate, so it may lack the S–O stretching against the surface, in which mostly the slab's lighter atom moves. Modes against the surface are rough, and those under 100 cm⁻¹ aren't listed.", "free_per_cm": [1265, 490, 441, 338, 281, 184], "adsorbed_per_cm": [1033, 663, 577, 417, 373, 329, 269, 266, 250, 234, 191, 173, 165, 147, 115], "change_of_zero_point_energy_on_adsorption_eV": 0.03}, "other_relaxed_structures": [{"binding": "Its O is bonded to 1 Zr of the surface; 1 of its Cl is bonded to 1 Zr of the surface.", "closest_bonds": ["adsorbate O (which had bonds to 1 S) to surface Zr (which had bonds to 6 O), 2.36 Å", "adsorbate Cl (which had bonds to 1 S) to surface Zr (which had bonds to 6 O), 2.87 Å"], "energy_from_the_same_zero_eV": -1.09}], "structure": {"about": "In Å, from the slab's nearest atom, with z along the outward normal.", "cell_ang": [[11.97, 0.0, 0.0], [-4.981, 11.115, 0.0], [0.0, 0.0, 30.0]], "adsorbate": ["S -0.23 0.56 1.58", "O -1.59 1.09 1.25", "Cl -0.42 1.28 3.74", "Cl 1.30 2.38 1.21"], "nearest_atoms_of_the_slab": ["O 0.00 0.00 0.00", "Zr -1.81 0.88 -0.98", "Zr 1.52 3.01 -1.38", "O -2.88 2.77 -0.56", "O 3.54 2.62 -0.73", "O -0.49 2.44 -1.25", "O -2.91 -1.07 -0.60", "O 0.38 4.81 -1.13", "O 1.95 1.02 -1.99", "Zr 1.03 -0.96 -1.61"]}}, "orbital_levels_from_the_vacuum_eV": {"about": "A thin slab's edges differ from a thick crystal's, and may be those of either face. An empty level within 1.2 eV of the vacuum is left out.", "r²SCAN+rVV10": {"clean_slab_over_the_whole_zone": {"highest_filled": -6.85, "lowest_empty": -2.74}, "free_adsorbate": {"highest_filled": -7.91, "lowest_empty": -3.48}, "with_the_adsorbate_on_the_mesh": {"highest_filled": -7.13, "lowest_empty": -5.29, "shares_of_those_on_the_adsorbate": [0.87, 0.84]}}, "HSE06": {"clean_slab_over_the_whole_zone": {"highest_filled": -7.54, "lowest_empty": -2.34}, "free_adsorbate": {"highest_filled": -8.53, "lowest_empty": -3.15}, "with_the_adsorbate_on_the_mesh": {"highest_filled": -7.71, "lowest_empty": -5.0, "shares_of_those_on_the_adsorbate": [0.86, 0.84]}}}, "runs_below": "They are those on the slab with its adsorbate, and any that ran out of memory. The references' had like inputs, and are left out with their warnings. The first steps were stopped after six on purpose, which the DFT code can call a failure.", "run_times": ["relaxations with a learned potential, and not DFT (112 atoms): 24 s on one shared H100.", "search for poses with the learned potential PET-MAD-S 1.6.0 and D3 (112 atoms): 783 s on 16 vCPUs (AMD EPYC).", "r²SCAN+rVV10 first steps from several poses in the DFT code, 4 runs (112 atoms): 202 to 673 s each on 8 vCPUs (AMD EPYC, Intel Xeon).", "r²SCAN+rVV10 relaxation, 5 runs (112 atoms): 96 to 325 s each on 8 vCPUs (AMD EPYC, Intel Xeon).", "r²SCAN+rVV10 forces at displaced structures, for vibrations, in the DFT code (112 atoms): 2,415 s on 8 vCPUs (Intel Xeon).", "r²SCAN+rVV10 single point, 4 runs (112 atoms): 167 to 1,487 s each on 8 vCPUs (AMD EPYC, Intel Xeon).", "rev-vdW-DF2 and RPBE single points, 2 runs (112 atoms): 41 to 58 s each on 8 vCPUs (AMD EPYC).", "HSE06 single point, 2 runs (112 atoms): 575 to 1,279 s each on 8 vCPUs (Intel Xeon).", "ωB97M-V single point, 2 runs (112 atoms): 1,670 to 2,521 s each on 8 vCPUs (AMD EPYC)."]}